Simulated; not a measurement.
{"reaction": "InH2(CF3) → InH(CF3) + H", "what": "Loss of H from dihydrido(trifluoromethyl)indium as a radical, in the gas", "ligands": {"CF3": "trifluoromethyl"}, "about": "Each species is calculated as one uncharged molecule in vacuum, in its lowest form found, whatever its form in a real solid, liquid or vapour. Molecules are chosen to fill series, and some have never been made.", "series": ["Loss of H from MH2(CF3) as a radical, in the gas", "Loss of X from In(CF3)X2 as a radical, in the gas", "Loss of H from InH2Z as a radical, in the gas"], "method": {"program": "The DFT code, in Gaussian basis sets, with all electrons and scalar relativity (X2C).", "structures": "Shapes, conformers and spins were searched with the learned potential OrbMol-v2. The lowest few of each spin were then relaxed in PBE0-D3(BJ), which also gave the harmonic vibrations. That used x2c-TZVPPall on C and H, and the energies' basis on other atoms.", "energies": "Single points on those structures, each with a search for lower electronic states, in x2c-TZVPPall (quadruple zeta from K on) with added diffuse functions, and with no counterpoise correction. Open shells are unrestricted, and so is a singlet where that lowers it. Each species has the spin that is lowest in ωB97M-V, which is the main method. ωB97M(2) is a double hybrid.", "CCSD(T)": "On restricted Hartree–Fock orbitals, in x2c-TZVPPall, plus MP2's change on going to x2c-QZVPPall with added diffuse functions. Hf to Hg instead have cc-pwCVTZ-PP and cc-pwCVQZ-PP, with core potentials. The valence is correlated, with any shells just under it, and the rest is frozen. It isn't extrapolated to a complete basis.", "thermal_terms": "An ideal gas at 1 bar, of rigid rotors with PBE0-D3(BJ)'s unscaled harmonic vibrations. The entropy of modes under about 100 cm⁻¹ is damped by Grimme's formula. Only one conformer counts, so entropies and free energies of floppy molecules are rough. All the methods share these terms, and the spin–orbit shift.", "charges_and_bond_orders": "Intrinsic charges and spin populations come from the DFT code's own form of intrinsic atomic orbitals, and bond orders are Wiberg–Mayer indices in similar orbitals.", "spin_orbit_coupling": "Its shift is that of self-consistent two-component PBE0, in a triple-zeta basis with spin–orbit core potentials on heavy atoms. A light degenerate radical has its first-order lowering instead, and a free F, Cl or Br atom has its hydride's shift plus that lowering (an atom's from the DFT code's built-in PBE atom)."}, "check_against_measurements": "This reaction counts as unchecked, as the check had too few cases like it. On 36 measured main-group bond enthalpies (nearly all to H, halogens or alkyls, and none of them to Ga or In), ωB97M-V is off by a mean of 10 kJ/mol (3.1%), and passes the marks that were set beforehand.", "check_of_the_search": "Of 139 random reactions that were searched again, with 2.5 times the effort and other random starts, 0 of 263 species and 2 of 32 saddles came out over 4 kJ/mol lower. The largest fall in a barrier was 41 kJ/mol (13%). The reaction enthalpies moved by a mean of 0.1 kJ/mol (0.04%). That leaves out 1 whose repeat hadn't ended.", "products_less_reactants": {"enthalpy_at_298_K_kJ_per_mol": {"ωB97M-V": 300.7, "PBE0-D3(BJ)": 284.0, "r²SCAN-D4": 284.1, "ωB97M(2)": 298.8, "CCSD(T)": 298.4}, "agreement": "The 5 values agree on its sign. They span 17 kJ/mol, or 6% of ωB97M-V's.", "its_parts_kJ_per_mol": {"ωB97M-V electronic energy": 314.4, "spin–orbit shift": 0.0, "PBE0-D3(BJ) zero-point energy": -18.8, "heating to 298 K": 5.0}, "PBE0-D3(BJ)_entropy_at_298_K_J_per_mol_K": 117, "ωB97M-V_Gibbs_energy_at_1_bar_kJ_per_mol": {"298 K": 266, "500 K": 241, "700 K": 217}, "D3(BJ)_dispersion's_part_of_PBE0's_value_kJ_per_mol": 0.8}, "the_broken_bond_in_PBE0-D3(BJ)": {"ligand": "H", "distances_Å": {"In–H": 1.714}, "bond_order": 0.93, "relaxed_force_constant_N_per_m": 197, "ligand's_intrinsic_charge_e": -0.17, "ligand's_Bader_charge_e": -0.33, "electronic_energy_to_part_the_unrelaxed_fragments_kJ_per_mol": 299, "their_relaxation_afterwards_kJ_per_mol": {"the rest": -2, "the ligand": 0}}, "ceilings_on_the_rate": {"method": "A rough ceiling, as no path was searched: the equilibrium constant, times the rate at which the two products would rejoin if every collision of hard spheres 5 Å across did so, and at most kT/h. A barrier to rejoining, a change of spin or the need to line up makes the real rate lower, perhaps by powers of ten. It's the forward rate alone, in the high-pressure limit, so a small molecule at a reactor's pressure can be far slower, and a surface far faster. The rates aren't checked against measurements, and an error of 10 kJ/mol changes one 8-fold at 300 °C. The methods share their entropies, whose error can be tenfold too, and isn't in the spread.", "200 °C": {"log10_of_the_rate_per_s": {"ωB97M-V": -16.4, "PBE0-D3(BJ)": -14.6, "r²SCAN-D4": -14.6, "ωB97M(2)": -16.2, "CCSD(T)": -16.2}, "spread_across_methods_in_powers_of_ten": 1.8, "in_ωB97M-V": {"set_by": "the products' parting", "ΔH_kJ_per_mol": 302, "log10_of_the_prefactor_of_exp(−ΔH/RT)_per_s": 16.9}}, "300 °C": {"log10_of_the_rate_per_s": {"ωB97M-V": -10.7, "PBE0-D3(BJ)": -9.1, "r²SCAN-D4": -9.1, "ωB97M(2)": -10.5, "CCSD(T)": -10.4}, "spread_across_methods_in_powers_of_ten": 1.5, "in_ωB97M-V": {"set_by": "the products' parting", "ΔH_kJ_per_mol": 303, "log10_of_the_prefactor_of_exp(−ΔH/RT)_per_s": 16.9}}, "400 °C": {"log10_of_the_rate_per_s": {"ωB97M-V": -6.6, "PBE0-D3(BJ)": -5.3, "r²SCAN-D4": -5.3, "ωB97M(2)": -6.4, "CCSD(T)": -6.4}, "spread_across_methods_in_powers_of_ten": 1.3, "in_ωB97M-V": {"set_by": "the products' parting", "ΔH_kJ_per_mol": 303, "log10_of_the_prefactor_of_exp(−ΔH/RT)_per_s": 17.0}}}, "species": [{"species": "InH2(CF3)", "name": "dihydrido(trifluoromethyl)indium", "formula": "CH2F3In", "spin": "singlet", "starts_relaxed": {"by the learned potential": 24, "by DFT, until clearly higher": 4}, "in_PBE0-D3(BJ)": {"bonds_to_the_centre": [{"ligand": "H", "count": 2, "distances_Å": {"In–H": 1.714}, "bond_order": 0.93, "relaxed_force_constant_N_per_m": 197, "ligand's_intrinsic_charge_e": -0.17}, {"ligand": "CF3", "count": 1, "distances_Å": {"In–C": 2.229}, "bond_order": 0.76, "relaxed_force_constant_N_per_m": 165, "ligand's_intrinsic_charge_e": -0.34}], "angles_degrees": {"C–In–H": [116], "H–In–H": [128]}, "centre's_charge_e": {"intrinsic": 0.68, "Bader": 1.19}, "dipole_moment_D": 2.66, "highest_filled_level_eV": -8.18, "orbital_gap_eV": 5.86, "zero_point_energy_kJ_per_mol": 64.6, "entropy_at_298_K_J_per_mol_K": 350, "strongest_harmonic_infrared_bands_[cm⁻¹,km/mol]": [[569, 182], [1072, 228], [1095, 195], [1156, 249], [1857, 245]], "atoms_Å": "In 0.000 0.000 0.000; H -0.865 -1.456 0.262; H -0.595 1.482 -0.623; F 2.752 -1.227 0.338; C 2.156 -0.037 0.566; F 2.306 0.212 1.891; F 2.907 0.885 -0.073"}}, {"species": "InH(CF3)", "name": "hydrido(trifluoromethyl)indium", "formula": "CHF3In", "spin": "doublet", "⟨S²⟩_in_ωB97M-V": 0.755, "starts_relaxed": {"by the learned potential": 24, "by DFT, until clearly higher": 5}, "in_PBE0-D3(BJ)": {"bonds_to_the_centre": [{"ligand": "H", "count": 1, "distances_Å": {"In–H": 1.761}, "bond_order": 0.91, "relaxed_force_constant_N_per_m": 157, "ligand's_intrinsic_charge_e": -0.16}, {"ligand": "CF3", "count": 1, "distances_Å": {"In–C": 2.274}, "bond_order": 0.75, "relaxed_force_constant_N_per_m": 133, "ligand's_intrinsic_charge_e": -0.32}], "angles_degrees": {"C–In–H": [116]}, "centre's_charge_e": {"intrinsic": 0.48, "Bader": 0.82}, "centre's_intrinsic_spin_population": 0.73, "dipole_moment_D": 2.61, "highest_filled_level_eV": -6.11, "orbital_gap_eV": 2.83, "zero_point_energy_kJ_per_mol": 45.8, "entropy_at_298_K_J_per_mol_K": 353, "strongest_harmonic_infrared_bands_[cm⁻¹,km/mol]": [[420, 60], [1082, 262], [1098, 236], [1115, 355], [1638, 253]], "atoms_Å": "In 0.000 0.000 0.000; H -1.717 0.361 -0.153; F 2.669 0.645 -1.413; C 1.366 0.949 -1.550; F 1.018 0.577 -2.802; F 1.283 2.298 -1.514"}}, {"species": "H", "name": "hydrogen atom", "formula": "H", "smiles": "[H]", "spin": "doublet", "⟨S²⟩_in_ωB97M-V": 0.75}], "run_times": ["search over shapes, conformers and spins, with the learned potential OrbMol-v2, 2 runs (6 to 7 atoms): 23 to 27 s each on 4 vCPUs (AMD EPYC).", "PBE0-D3(BJ) relaxations and vibrations, in the DFT code, 3 runs (1 to 7 atoms): 4 to 563 s each on 4 vCPUs (AMD EPYC, Intel Xeon).", "single points in four functionals, with PBE0's charges and bond orders, in the DFT code, 3 runs (1 to 7 atoms): 7 to 72 s each on 4 vCPUs (AMD EPYC, Intel Xeon).", "PBE0 single points without and with spin–orbit coupling, in the DFT code, 3 runs (1 to 7 atoms): 3 to 52 s each on 4 vCPUs (AMD EPYC).", "CCSD(T) in a triple-zeta basis, and MP2 in a quadruple-zeta one, in the DFT code, 2 runs (6 to 7 atoms): 38 to 122 s each on 8 vCPUs (AMD EPYC).", "CCSD(T) in a triple-zeta basis, and MP2 in a quadruple-zeta one, in the DFT code (1 atoms): 2 s on 4 vCPUs (AMD EPYC).", "PBE0-D3(BJ) single points of the two unrelaxed fragments, in the DFT code (6 atoms): 12 s on 4 vCPUs (AMD EPYC)."]}